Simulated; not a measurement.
{"series": "Ag adatoms on faces of Al", "what_changes": "the face", "about": "These values are gathered from the members' own records, and the series may have further members that aren't given here. A pair of members is compared in the methods that have both. The methods disagree on it if two put it in opposite orders, each by more than any stated margin, and it's otherwise too close to tell if one is within that margin. Signs are counted likewise. A percentage is null where the mean size is within the margin. Agreement between methods doesn't show that they're right.", "quantities": [{"quantity": "barrier for hopping, in the easiest direction, in eV", "methods_and_checks": ["Plane-wave PAW in the DFT code. Sites and paths were searched on a learned potential that was corrected to each member's first method, and were converged in every semilocal one, while any hybrid's values are single points. A barrier for hopping is the highest saddle on the lowest route that was found from the adatom's lowest site to a copy of it, less that site's energy. On flat faces, mostly of metals, r²SCAN+rVV10's barriers have a median error of 26% against 87 measurements, which misses our mark of 20%."], "members": [{"member": "Al(100)", "r²SCAN+rVV10": 0.651, "PBEsol": 0.674, "RPBE": 0.49}, {"member": "Al(110)", "r²SCAN+rVV10": 0.517, "PBEsol": 0.499, "RPBE": 0.409}, {"member": "Al(111)", "r²SCAN+rVV10": 0.076, "PBEsol": 0.067, "RPBE": 0.075}], "agreement": {"margin": 0.02, "all methods": {"on_each_member's_sign": {"agree": 3, "disagree": 0}, "on_each_pair's_order": {"agree": 3, "disagree": 0}}, "PBEsol against r²SCAN+rVV10": {"on_each_member's_sign": {"agree": 3, "disagree": 0}, "on_each_pair's_order": {"agree": 3, "disagree": 0}, "mean_difference": -0.00133, "mean_absolute_difference_as_percent_of_the_mean_size": 4.0, "mean_absolute_difference_in_changes_between_members_as_percent_of_their_mean_size": 7.1}, "RPBE against r²SCAN+rVV10": {"on_each_member's_sign": {"agree": 3, "disagree": 0}, "on_each_pair's_order": {"agree": 3, "disagree": 0}, "mean_difference": -0.09, "mean_absolute_difference_as_percent_of_the_mean_size": 21.7, "mean_absolute_difference_in_changes_between_members_as_percent_of_their_mean_size": 27.8}}}, {"quantity": "barrier for exchange with a surface atom, in eV", "methods_and_checks": ["Plane-wave PAW in the DFT code. Sites and paths were searched on a learned potential that was corrected to each member's first method, and were converged in every semilocal one, while any hybrid's values are single points. In an exchange the adatom takes a surface atom's place, and that atom becomes the adatom. On flat faces, mostly of metals, r²SCAN+rVV10's barriers have a median error of 26% against 87 measurements, which misses our mark of 20%."], "members": [{"member": "Al(100)", "r²SCAN+rVV10": 0.497, "PBEsol": 0.4, "RPBE": 0.477}, {"member": "Al(110)", "r²SCAN+rVV10": 0.381, "PBEsol": 0.375, "RPBE": 0.366}], "agreement": {"margin": 0.02, "all methods": {"on_each_member's_sign": {"agree": 2, "disagree": 0}, "on_each_pair's_order": {"agree": 1, "disagree": 0}}, "PBEsol against r²SCAN+rVV10": {"on_each_member's_sign": {"agree": 2, "disagree": 0}, "on_each_pair's_order": {"agree": 1, "disagree": 0}, "mean_difference": -0.0515, "mean_absolute_difference_as_percent_of_the_mean_size": 11.7, "mean_absolute_difference_in_changes_between_members_as_percent_of_their_mean_size": 78.4}, "RPBE against r²SCAN+rVV10": {"on_each_member's_sign": {"agree": 2, "disagree": 0}, "on_each_pair's_order": {"agree": 1, "disagree": 0}, "mean_difference": -0.0175, "mean_absolute_difference_as_percent_of_the_mean_size": 4.0, "mean_absolute_difference_in_changes_between_members_as_percent_of_their_mean_size": 4.3}}}, {"quantity": "adsorption energy, in eV", "methods_and_checks": ["Plane-wave PAW in the DFT code. Sites and paths were searched on a learned potential that was corrected to each member's first method, and were converged in every semilocal one, while any hybrid's values are single points. An adsorption energy is from the clean slab and the free atom, and is negative where the atom binds. Against 26 measured adsorption energies of metal atoms, nearly all on metals, r²SCAN+rVV10's median error is 26% (0.53 eV; always guessing the measured median gives 15%), and it binds too strongly in 21. That misses our mark of 10%."], "members": [{"member": "Al(100)", "r²SCAN+rVV10": -2.911, "PBEsol": -3.027, "RPBE": -2.167}, {"member": "Al(110)", "r²SCAN+rVV10": -3.063, "PBEsol": -3.2, "RPBE": -2.255}, {"member": "Al(111)", "r²SCAN+rVV10": -2.394, "PBEsol": -2.504, "RPBE": -1.758}], "agreement": {"margin": 0.02, "all methods": {"on_each_member's_sign": {"agree": 3, "disagree": 0}, "on_each_pair's_order": {"agree": 3, "disagree": 0}}, "PBEsol against r²SCAN+rVV10": {"on_each_member's_sign": {"agree": 3, "disagree": 0}, "on_each_pair's_order": {"agree": 3, "disagree": 0}, "mean_difference": -0.121, "mean_absolute_difference_as_percent_of_the_mean_size": 4.3, "mean_absolute_difference_in_changes_between_members_as_percent_of_their_mean_size": 4.0}, "RPBE against r²SCAN+rVV10": {"on_each_member's_sign": {"agree": 3, "disagree": 0}, "on_each_pair's_order": {"agree": 3, "disagree": 0}, "mean_difference": 0.729, "mean_absolute_difference_as_percent_of_the_mean_size": 26.1, "mean_absolute_difference_in_changes_between_members_as_percent_of_their_mean_size": 25.7}}}]}